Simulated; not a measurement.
{"formula": "Rb4CaCd3Br12", "space_group": "Im-3m", "property": "orbital make-up of the electronic states", "method": {"name": "r²SCAN+rVV10, with Löwdin's projections of the states", "program": "our DFT code", "known_error": "In our tests on 61 crystals, our DFT code and VASP agreed within 0.05 eV on a centre and 1 point on a share nine times in ten, but another choice of orbitals often changes a share by 10 to 60% of itself, and typically moves a centre by 0.1 eV, or by 0.3 for an early metal's d and 0.7 for a metal's p."}, "notes": ["Our DFT code projects the states on free atoms' orbitals, made orthogonal by Löwdin's method, and our own script averages over energy, so counts and shares are approximate.", "A shell's centre is the mean energy of the middle 80% of its filled states, over all its element's atoms, and its marks are the means around their 10% and 90% points. Its count includes its share of the bonds, so a formally empty shell has one too.", "In our tests against measurement (in arXiv:1505.05245 and arXiv:2007.11150), r²SCAN put the d states of Zn and Cd 1.6 to 3.2 eV too high.", "Energies are from the valence-band top, and states are counted down to −17 eV. A shell may have gaps between its marks, so its centre is a mean and needn't be a level. Weight in a distant band can pull a mark far out, and the centre too.", "The shares of the highest filled and the lowest empty state are means over any states that are degenerate with them. Those within 0.3 eV can differ, since a flatter band nearby can outweigh that state.", "The empty d shell of Ca is projected on for the shares, and not for the counts.", "The d shell of Ca is wide enough to take in part of the neighbours' states, so its weight in the filled states can be too high.", "These states are calculated without spin–orbit coupling, which would split Br 4p and Rb 4p.", "The remaining notes are on the crystal's structure and ground state.", "The gap of a halide in r²SCAN+rVV10 is typically 25 to 35% too narrow, by our tests."], "caution": "Some of these results are doubtful; see the notes after them.", "structure": {"cell": {"a": 11.002}, "sites": [["Rb", "8c", 0.25, 0.25, 0.25], ["Ca", "2a", 0, 0, 0], ["Cd", "6b", 0, 0.5, 0.5], ["Br", "12d", 0.25, 0, 0.5], ["Br", "12e", 0.2545, 0, 0]], "relaxed_in": "r²SCAN+rVV10", "starting_structure": "a calculated one from the Alexandria database"}, "values": {"filled_shells": {"Rb 4p": {"electrons_per_atom": 6.0, "centre_eV": -9.52, "lower_mark_eV": -9.5, "upper_mark_eV": -9.5}, "Cd 4d": {"electrons_per_atom": 10.0, "centre_eV": -7.25, "lower_mark_eV": -7.5, "upper_mark_eV": -7.1}, "Br 4p": {"electrons_per_atom": 5.7, "centre_eV": -1.27, "lower_mark_eV": -2.9, "upper_mark_eV": -0.4}}, "shares_within_0.3_eV_of_the_valence_band_top_percent": {"Br 4p": 98, "Cd 4d": 1, "the rest": 1}, "shares_within_0.3_eV_of_the_conduction_band_bottom_percent": {"Br 4p": 12, "the rest": 87}, "shares_of_the_highest_filled_state_percent": {"Br 4p": 92, "Cd 4d": 8}, "shares_of_the_lowest_empty_state_percent": {"Br 4p": 9, "the rest": 91}}, "ground_state": {"method": "r²SCAN+rVV10", "program": "our DFT code", "energy_above_hull_meV_per_atom": 49, "magnetic_order": "none"}, "notes_on_the_results": {"notes": ["The highest energy at which Rb 4p holds most of the states is −9.45 eV, and the next band begins 1.80 eV above that.", "The rest of the states lies in shells that aren't named, such as most elements' outer s, or in no orbital, as between the atoms. At the conduction-band bottom it is so large that the named shells are a poor description. Most metals' empty p shells aren't projected on, so their neighbours' counts and shares take in part of that weight."]}, "run_times": {"this_property": ["Our DFT code, r²SCAN+rVV10 single point with density of states, 2 runs (20 atoms, 4×4×4 k-mesh, 7×7×7 k-mesh for the density of states): 32 to 35 s each on 16 vCPUs (Intel Xeon).", "Of these, the runs added for the analysis of the shells (methods run: r²SCAN+rVV10) used 9.3 vCPU-minutes.", "Of these, the runs added for the analysis of the band edges (methods run: r²SCAN+rVV10) used 8.5 vCPU-minutes.", "A calculation may also rest on runs that weren't added for it."]}}